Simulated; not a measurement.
{"formula": "FePd2Au", "space_group": "P4/mmm", "property": "magnetic ground state among collinear orders", "method": {"name": "r²SCAN", "program": "dft", "known_error": "On metals of V to Ni other than oxides and halides in our tests, it told rightly whether a magnet has a net moment or is an antiferromagnet in 82 of 96, made strong magnets' net moments 14% too large on average, and gave moments to 13 of 22 that have no magnetic order. Its competing phases and elements may have used any of our builds. Put on one zero, their energies agreed within 0.13 meV per atom in nine of ten, but about one magnetic run in fifty ended in another state."}, "notes": ["The moments are spins alone, and a site's is that within a sphere whose radius is about 0.4 of its atom's shortest bond.", "The values with spin–orbit coupling rest on a further run, with no atom moved and the spins started along c. All the others leave it out.", "r²SCAN puts the magnetic metals Cr, Fe and Co too low in energy beside many of their compounds, so one that has been made can seem unstable, most of all where that element is among its competing phases.", "Plain r²SCAN's moments in the antiferromagnetic metals that we tested were about right where the measured ones are large, but 1 to 2 μB too high where those are about 2 μB or less. Plain r²SCAN also gives moments, small or large, to many metals that have no magnetic order."], "caution": "Some of these results are doubtful; see the notes after them.", "structure": {"cell": {"a": 3.984, "c": 3.791}, "sites": [["Fe", "1a", 0, 0, 0], ["Pd", "2e", 0, 0.5, 0.5], ["Au", "1c", 0.5, 0.5, 0]], "relaxed_in": "r²SCAN", "starting_structure": "a calculated one from the Alexandria database"}, "values": {"magnetic_order": "antiferromagnetic", "kind_of_order_is_decided_in_this_method": true, "net_moment_μB_per_formula_unit": 0.0, "site_moments_μB": {"Fe": [3.57, -3.57], "Pd": [0.18, -0.18, 0.0]}, "with_spin_orbit": {"sizes_of_spin_moments_μB": {"Fe": 3.57, "Pd": {"from": 0.0, "to": 0.18}}}, "without_it_on_the_same_k_points": {"sizes_of_spin_moments_μB": {"Fe": 3.57, "Pd": {"from": 0.0, "to": 0.18}}}, "list_of_orders": [{"order": "the ground state's order (spins opposed in none of the Fe–Fe pairs at 3.77 Å and half at 4.00 Å)", "energy_meV_per_magnetic_atom": -64}, {"order": "spins opposed in all of the Fe–Fe pairs at 3.77 Å and none at 4.00 Å", "energy_meV_per_magnetic_atom": -56}, {"order": "spins opposed in all of the Fe–Fe pairs at 3.77 Å and half at 4.00 Å", "energy_meV_per_magnetic_atom": -49}, {"order": "spins opposed in none of the Fe–Fe pairs at 3.77 Å and all at 4.00 Å", "energy_meV_per_magnetic_atom": -47}, {"order": "parallel spins", "energy_meV_per_magnetic_atom": 0}]}, "ground_state": {"method": "r²SCAN", "program": "dft", "energy_above_hull_meV_per_atom": 23}, "notes_on_the_results": {"notes": ["By their coarse meshes of k-points, the list's energies can be several meV off.", "The crystal lies 23 meV per atom above another structure of this formula, one from OQMD in space group P4/mmm too but with its atoms arranged differently.", "Spins are parallel out to 3.79 Å, and opposed in half of the Fe–Fe pairs at 3.98 Å and in half at 5.50 Å. The spins form alternating (100) layers, 4.0 Å apart.", "This is the lowest state found from seven collinear starts. The list's distances and energies, per Fe, are from rougher runs with fewer k-points, on the structure relaxed from parallel spins. With the two compared states relaxed and with the full k-points, this state lies 74 meV per Fe below parallel spins. The list leaves out further states, from +41 up."]}}